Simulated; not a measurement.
{"formula": "NaRhO2", "space_group": "R-3m", "property": "point defect", "of": {"defect": "interstitial Na"}, "method": {"name": "HSE06 supercell at one k-point, with the atoms held where r²SCAN left them after a search in PBEsol, and corrected for its size", "program": "VASP 6.6.1, with our DFT code for the band gap and the permittivities, and pydefect 0.10.1 for the correction"}, "notes": ["Charges from +1 to −1 were calculated, in a supercell of 80 atoms whose images lie 10.3 Å apart. There, at one mean-value k-point, away from Γ, VASP relaxed six defect structures with PBEsol, and then, with r²SCAN, the best at each charge that the defect held. A relaxation stops, often at its first step in the second functional, once it is predicted to gain under 4 meV more in the first or 8 meV in the second, and that gain is counted. One that runs out of steps may have up to 50 meV left. The size correction (after Kumagai and Oba) uses a static permittivity of 6.0 to 11.0 by axis.", "Only its likeliest places were calculated, so a lower one may have been missed. Only the nearest neighbours are listed, so longer bonds may be left out.", "In such a compound of Rh, HSE06's gap may be too wide as well as too narrow, and the levels' depths err with it.", "The remaining notes are on the crystal's structure and ground state.", "In our tests on compounds of Rh, Ir, Pd, Pt or Au with oxygen or a halogen, the gap in r²SCAN was typically 30 to 50% narrower than HSE06's, which may itself be too wide."], "values": {"host_band_gap_eV": 3.22, "stable_charges": [1, 0], "further_charges_may_be_stable": true, "transition_levels": [{"charges": "+1/0", "above_valence_band_eV": 2.35, "below_conduction_band_eV": 0.86}]}, "structure": {"cell": {"a": 3.116, "c": 15.318}, "sites": [["Na", "3a", 0, 0, 0], ["Rh", "3b", 0, 0, 0.5], ["O", "6c", 0, 0, 0.2337]], "relaxed_in": "r²SCAN", "starting_structure": "a measured one from the Crystallography Open Database"}, "ground_state": {"method": "r²SCAN", "program": "our DFT code", "energy_above_hull_meV_per_atom": 0, "magnetic_order": "none"}, "notes_on_the_results": {"notes": ["VASP then ran HSE06 on two of the defect's structures and on the perfect cell, with the atoms held. Those are the states that were stable in r²SCAN or might become so, and the hybrid hasn't tested any other charge. The valence-band top is the perfect cell's highest level, moved by r²SCAN's step from its k-point to the true top, and the gap of 3.2 eV is HSE06's by our DFT code.", "As the Fermi level rises through the gap, the defect's charge goes from +1 to 0. (+1/0) lies 2.35 eV above the valence-band top and 0.86 eV below the conduction-band bottom. No negative state was found to be stable in the gap (but no starting structure put a second electron into the first one's distortion).", "Counting from the valence-band top, the study from r²SCAN's energies, in the same gap, has (+1/0) at 2.28 eV. That study's energy at a charge of 0 isn't plain r²SCAN's, whose self-interaction tends to spread a carrier. The trapped electron's energy is taken from its orbital, as calculated in the same structure without that carrier.", "At a charge of +1, it has 3 O at 2.01 to 2.11 Å and 1 Na at 2.10 Å, and one Na atom has moved 1.0 Å away from it. At a charge of 0, with one unpaired electron and 77% of the atoms' spin on one Rh, it has 4 O at 2.05 to 2.28 Å, 3 Na at 2.16 to 2.30 Å and 1 Rh at 2.38 Å.", "With self-interaction taken out, the study in r²SCAN traps an electron 0.94 eV from the conduction-band bottom, at a charge of 0. Methods can differ by half an eV or more on such a carrier, even on one structure."], "on_the_method": {"known_error": "This sort of defect wasn't checked systematically, but donors' levels deeper than 0.1 eV were 0.3 eV from measured ones on average, and anion vacancies' 0.5 eV."}}, "run_times": {"this_property": ["Our DFT code, r²SCAN single point (4 atoms, 256 k-points): 4 s on 4 vCPUs (Intel Xeon).", "Our DFT code, HSE06 single point with band energies (4 atoms, 256 k-points, bands at 3 k-points): 19 s on 16 vCPUs (Intel Xeon).", "Our DFT code, r²SCAN single point with band energies (4 atoms, 500 k-points, bands at 4 k-points): 5 s on 4 vCPUs (Intel Xeon).", "Our DFT code, r²SCAN DFPT Γ-point phonons, permittivity and Born charges with their ground state (4 atoms, 432 k-points, further k-points of its own for the field's response): 22 s on 4 vCPUs (AMD EPYC).", "pydefect, finite-size charge corrections, 15 runs: 2 to 4 s each on 4 vCPUs, summing to 42 s.", "Its runs, timed or not, include those on the perfect crystal, and the semilocal search for the defect's structures."]}}